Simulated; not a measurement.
{"formula": "VRh4Ga3", "space_group": "P4/mmm", "property": "plasma frequency and Fermi velocity", "method": {"name": "r²SCAN", "program": "The DFT code and BoltzTraP2 26.3.1", "known_error": "In our tests on 28 metals, its plasma frequencies missed the measured ones by 13% in the median and were mostly too high, most of all in the magnets Fe and FeSn, at 1.7 and 2.6 times the measured."}, "notes": ["BoltzTraP2 interpolated the bands from 1590 irreducible k-points. The sums over the Fermi surface are at 300 K, without spin–orbit coupling. The plasma frequency is Drude's, unscreened. All electrons are taken to have one mean free path λ, which isn't calculated. Correlations that make electrons heavier are left out.", "These are the figures of the magnetic order that is given, and can change much with that order.", "The remaining notes are on the crystal's structure and ground state.", "r²SCAN can give a metal moments that are too large, or that the real one lacks, and can choose the wrong order."], "values": {"plasma_frequency_eV": 3.41, "rms_fermi_velocity_1e5_m_per_s": 4.39, "resistivity_times_mean_free_path_1e-16_ohm_m2": 19.7, "lowest_plasma_frequency_eV": 3.34, "highest_plasma_frequency_eV": 3.44, "resistivity_times_mean_free_path_along_best_axis_1e-16_ohm_m2": 18.9, "resistivity_times_mean_free_path_along_worst_axis_1e-16_ohm_m2": 20.2}, "structure": {"cell": {"a": 4.24, "c": 6.073}, "sites": [["V", "1a", 0, 0, 0], ["Rh", "4i", 0, 0.5, 0.2558], ["Ga", "1b", 0, 0, 0.5], ["Ga", "1c", 0.5, 0.5, 0], ["Ga", "1d", 0.5, 0.5, 0.5]], "relaxed_in": "r²SCAN", "starting_structure": "a calculated one from the Alexandria database"}, "ground_state": {"method": "r²SCAN", "program": "dft", "energy_above_hull_meV_per_atom": 10, "magnetic_order": "antiferromagnetic"}, "notes_on_the_results": {"notes": ["The plasma frequency is 3.44 eV in the ab plane and 3.34 along c, with a root mean square of 3.41. On their own k-mesh, these sums have 0.31 states per eV and atom at the Fermi level.", "The resistivity times λ is 20.2 × 10⁻¹⁶ Ω m² in the ab plane and 18.9 along c, with a harmonic mean of 19.7."]}, "run_times": {"this_property": ["r²SCAN single point with band energies, 13 runs (16 atoms, 400 k-points, spin-polarised): from 21 s (bands at 46 k-points) to 73 s (bands at 320 k-points) on 16 vCPUs (AMD EPYC), summing to 13 min.", "BoltzTraP2, band interpolation and Boltzmann transport, 5 runs (16 atoms, 18 bands): from 6 s (46 irreducible k-points) to 21 s (1,590 irreducible k-points) on 4 vCPUs (Intel Xeon), summing to 47 s.", "Together these used 3.4 vCPU-hours."]}}